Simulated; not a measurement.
{"title": "the first reaction of I₂ near the Si–Si back bond of (*Si)SiI₃, on Si(100)-(2×1), with one H on each dimer atom (after 2 HI)", "sort": "an etchant's first reaction at a bond", "process": "chemical etching, by neutral molecules or atoms in a vacuum, with no ions, light or solvent", "equation": "the surface + I₂(g) → I (held as an anion, with a Bader charge of -0.6, near the surface but with no covalent bond to it) + I (on a further Si54), with the surface's Si45–Si54 parted, and Si45–H77 formed", "notation": "A star marks an atom that is bound to the rest of the solid, a dot a dangling bond, and (g) one molecule or atom in the gas.", "surface": "Si(100)-(2×1), with one H on each dimer atom. On the reacting Si atom, I took the place of H. The surface had already been through (*Si)₂(*SiH)SiI + HI(g) → (*Si)₂SiI₂ + *SiH₂. Then came (*Si)₂SiI₂ + HI(g) → (*Si)SiI₃ + *SiH. Each earlier step gave the lowest such product that a search found, whatever its barrier.", "molecules": ["I₂, iodine"], "method": {"slab": "The slab was cut from the bulk crystal, with 7 atomic layers and an H-capped back. The lowest 2 layers and their H are held. For this record DFT relaxed all but the 32 held atoms of the slab's 84 (Si₅₆H₂₅I₃), in a periodic cell of 10.87 by 10.87 Å at 90° (1.18 nm²) that is 27.5 Å high. The cell's sides and the held atoms' places were set beforehand, with our DFT code, another plane-wave PAW code.", "dft": "Plane-wave PAW DFT in VASP 6.6.1, with a cutoff of 500 eV, a 2×2 mesh of k-points shifted from Γ by 0.5 and 0.5 of a step, Gaussian smearing of 0.01 eV and a dipole correction. Each gas is one molecule in a box, at the same cutoff. The PAW datasets are VASP's H_GW, I and Si, whose projectors are applied in real space on slabs. Structures were converged on r²SCAN+rVV10's own forces, to 0.03 eV/Å unless a doubt says otherwise, by our optimiser, in which a learned potential only chooses the next point. Each energy is then a single point from a fresh start, with its total moment held at a whole number. Where a closed shell on a slab had orbitals that polarise easily, or a narrow gap, a start with opposed moments was tried too, and a triplet if that won, if the gap was narrow or, in r²SCAN+rVV10, if one atom had filled and empty levels close together. A molecule with a small gap was tried at other total moments. Other methods began from r²SCAN+rVV10's moments, and on a slab kept an open shell's total. The lowest state is given, and that search can miss a lower one. The values in HSE06-D3(BJ), rev-vdW-DF2 and RPBE are such single points on r²SCAN+rVV10's structures, and not those methods' own minima or saddles. RPBE has no dispersion term, so can put a state that dispersion binds, as it does a large adsorbed molecule, far too high. The values on a finer k-mesh are single points on the same structures. Short launches in RPBE start each run, seed its spins, and print the charges of r²SCAN+rVV10's orbitals, which they then hold still. Their energies and forces, of which VASP can warn, aren't used. HSE06's exact exchange is on VASP's coarser grid (PRECFOCK = Fast), which by an estimate puts about 1% of such cases off by 0.02 to 0.05 eV, or over 10% of a small value.", "search": "Paths were searched with the potential PET-MAD (PET-MAD-S 1.6, learned from r²SCAN without spin), with D3(BJ) added. From 3 choices of reacting atoms it relaxed 112 poses with the bonds half made, tried to climb from 18 of them to saddles, and drove the bonds from 10 other starts, and found 7 paths, repeats included. The choices were of these sorts: end on; side on. 6 of the lowest paths were then tried in DFT. The record gives one that runs downhill from the gas if there is one, and otherwise the lowest, preferring those without side reactions. Each saddle has a negative curvature in DFT, and was followed down on both sides. A lower path, or another reaction altogether, may exist. Any barrier between the gas and the path's start wasn't searched for in DFT. Beside those counts, a second search from 40 new starts, with another learned potential, offered DFT two further paths. Paths that begin after some other reaction were refused. That was so for 4 of the first search's tries, so another reaction may come first.", "zero_point_terms": "They are harmonic, from the vibrations of 11 atoms at and around the reacting bonds, with all the others held. DFT's are from central differences of 0.03 Å, which soften the turning of an X–H, so that a free H₂'s or HF's reads up to about 200i cm⁻¹. "}, "known_errors": ["Where 17 saddles from the same search were set against experiments, mostly for small molecules on silicon and metals, r²SCAN+rVV10's energy from the gas was off by 0.38 eV on average (70% of their mean size), and too low in 16. Against seven measured activation energies of eliminations from silanes, halodisilanes and germanes in the gas, r²SCAN+rVV10 with zero-point terms was off by 0.18 eV on average (8%), and missed our mark on the changes between like reactions (0.28 eV off, or about 100% of their mean size). On those molecules ωB97M-V (7%) and CCSD(T) (5%) met our marks. The highest step of one atom's removal didn't predict the measured activation energies of eight whole etches of Si and SiO₂, and missed our mark. Three of those, all by halogens or their atoms, had a stage for which no path to a stable product was found, and the other five were off by 0.8 eV on average (about 80%). These checks, and any counts of repeated searches, are from calculations in our DFT code, another code. The quickest 26 of 28 steps that were searched afresh in both codes had the same sort of outcome, though in one a search found only a part of the path. Their r²SCAN+rVV10 barriers and other energies differed by a mean 0.018 eV (under 2%), and by at most 0.05 eV but for two reaction energies (0.13 and 0.28 eV), whose searches probably found different products. The other 2 weren't compared.", "In a random 44 steps with a whole barrier, a harder search from another seed moved that by a mean 0.04 eV (3%), and lowered no highest saddle by over 0.05 eV, but in two it found only a barrier 0.3 or 0.5 eV (5 or 48%) higher. Of eight with a partial or stray path, it lowered one by 1.05 eV (75% of those barriers' mean). Of 11 with no barrier, it gave a saddle in one. ", "Energies are electronic ones, extrapolated to no smearing, with no zero-point, thermal or entropy terms and no spin–orbit coupling. They hold for this slab and coverage, and the slab's size wasn't varied for this case.", "A surface that earlier steps prepared may not be in its lowest form. ", "Only this bond was searched, so the etchant may react more easily at another. "], "doubts": ["This is the flat monohydride, whereas a wafer that was last cleaned in HF is rougher and richer in H.", "Some of these results are doubtful; see the notes after them."], "reacting_bonds": {"mechanism_searched": "A search for the cleavage of just this bond found no path from the whole etchant and surface. So this one asked only for one I–I bond's parting beside it, and the equation tells what followed.", "how_the_search_began": "side on", "bonds_to_break": ["I85–I86"], "pairs_that_the_search_drew_together": ["Si49–I85", "Si48–I86"], "bonds_free_to_break_or_stay": ["Si49–Si48"]}, "outcome": "One saddle was found on the path.", "values": [{"quantity": "barrier, for a part of the step", "definition": "The energy of the saddle less that of the adsorbed complex. The path itself starts 0.11 eV above the latter, and no barrier between those two was calculated.", "eV": {"r²SCAN+rVV10": 1.03, "HSE06-D3(BJ)": 1.14, "rev-vdW-DF2": 0.95, "RPBE": 1.06, "r²SCAN+rVV10 on a finer k-mesh": 1.03}}, {"quantity": "saddle's energy from the gas, for a part of the step", "definition": "The energy of the saddle less that of the reactants apart. It's negative where the saddle lies below the gas's level.", "eV": {"r²SCAN+rVV10": 0.52, "HSE06-D3(BJ)": 0.47, "rev-vdW-DF2": 0.37, "RPBE": 1.12, "r²SCAN+rVV10 on a finer k-mesh": 0.53}}, {"quantity": "reverse barrier, for a part of the step", "definition": "The energy of the saddle less that of the path's end.", "eV": {"r²SCAN+rVV10": 0.41, "HSE06-D3(BJ)": 0.67, "rev-vdW-DF2": 0.36, "RPBE": -0.16, "r²SCAN+rVV10 on a finer k-mesh": 0.42}}, {"quantity": "largest rise, for a part of the step", "definition": "Each method's own largest rise from one state to a later one, between the reactants and the products, among the states that it calculated. In r²SCAN+rVV10 it's from the adsorbed complex to the saddle.", "eV": {"r²SCAN+rVV10": 1.03, "HSE06-D3(BJ)": 1.14, "rev-vdW-DF2": 0.95, "RPBE": 1.29, "r²SCAN+rVV10 on a finer k-mesh": 1.03}}, {"quantity": "adsorption energy", "definition": "The energy of the adsorbed complex less that of the reactants apart. It's negative where the gas binds, before it reacts. Only places near the reacting sites were searched.", "eV": {"r²SCAN+rVV10": -0.51, "HSE06-D3(BJ)": -0.67, "rev-vdW-DF2": -0.58, "RPBE": 0.06, "r²SCAN+rVV10 on a finer k-mesh": -0.51}}, {"quantity": "reaction energy", "definition": "The energy of the path's end less that of the reactants apart. It's negative where the step releases energy. The product is the minimum in which this path ends, and may not be the lowest.", "eV": {"r²SCAN+rVV10": 0.11, "HSE06-D3(BJ)": -0.2, "rev-vdW-DF2": 0.01, "RPBE": 1.29, "r²SCAN+rVV10 on a finer k-mesh": 0.11}}], "notes": ["Where two minima follow each other on the path, the saddle between them wasn't located. They can differ in conformation or in bonding.", "No rate is given, since the barrier or the vibrations that were calculated don't support one."], "states": {"about": "All of these are r²SCAN+rVV10's, unless a key names another method. An atom's number is its place in the cell, and a bonded neighbour is any atom within about 1.3 times the sum of the covalent radii, which at a saddle can be a mere contact. Energies count from the surface before the step, with any arriving gas far away. An imaginary wavenumber is from DFT's curvature along a direction that the optimiser's model gave, so its size is roughly a lower limit. Stiff vibrations are the harmonic ones above 1300 cm⁻¹, of the atoms around the reacting bonds alone. A slab's gap and edges are those of the whole thin slab at its k-points, surface states and underside included, so they aren't the material's own. Those points omit Γ, so they can overstate even the slab's gap, and serve only to compare states. Where a molecule has no bound empty level, its LUMO is a state of its box. The dipole is the whole cell's, and is positive where its positive end is on top. Bader's charges are left out where their basins were doubtful, and on a slab with covalent bonds between like atoms, where their signs can mislead. Hirshfeld's are on another scale, and are usually several times smaller. ", "in_order": [{"state": "the surface before the step", "is": "a minimum", "lengths_Å": {"Si49–Si48": 2.45}, "stiff_vibrations_per_cm": [2206], "bonded_neighbours_Å": {"Si48": "Si56 2.37, Si36 2.42, Si33 2.42, Si49 2.45", "Si49": "Si48 2.45, I80 2.46, I83 2.48, I81 2.49"}, "hirshfeld_charges_e": {"Si48": 0.03, "Si49": 0.16}, "gap_eV": {"r²SCAN+rVV10": 1.79, "HSE06-D3(BJ)": 2.22}, "band_edges_from_the_vacuum_eV": {"r²SCAN+rVV10": {"highest_filled": -5.51, "lowest_empty": -3.72}, "HSE06-D3(BJ)": {"highest_filled": -5.77, "lowest_empty": -3.55}}, "dipole_e_Å": -0.11}, {"state": "the arriving gas", "is": "a molecule of I₂", "lengths_Å": {"I85–I86": 2.67}, "bonded_neighbours_Å": {"I85": "I86 2.67", "I86": "I85 2.67"}, "hirshfeld_charges_e": {"I85": 0.0, "I86": 0.0}, "homo_lumo_gap_eV": {"r²SCAN+rVV10": 2.16, "HSE06-D3(BJ)": 2.98}}, {"state": "the adsorbed complex", "is": "a minimum off the path, the lowest that was found with the gas whole, which may lie at another site", "energy_eV": -0.51, "lengths_Å": {"I85–I86": 2.73, "I85–I80": 3.3, "I85–H79": 3.15}, "stiff_vibrations_per_cm": [2208], "bonded_neighbours_Å": {"H79": "Si56 1.48", "I80": "Si49 2.51, I85 3.30", "I85": "I86 2.73, I80 3.30", "I86": "I85 2.73"}, "hirshfeld_charges_e": {"H79": -0.09, "I80": 0.06, "I85": 0.03, "I86": -0.04}, "gap_eV": {"r²SCAN+rVV10": 1.46, "HSE06-D3(BJ)": 1.98}, "dipole_e_Å": -0.27, "other_bonds_since_the_reactants": "I80–I85 formed"}, {"state": "the path's start", "is": "a minimum", "energy_eV": -0.4, "lengths_Å": {"I85–I86": 2.7, "Si49–I85": 6.0, "Si48–I86": 6.65, "Si49–Si48": 2.45}}, {"state": "the saddle", "is": "a saddle", "energy_eV": 0.52, "lengths_Å": {"I85–I86": 2.99, "Si49–I85": 6.18, "Si48–I86": 6.54, "Si49–Si48": 2.46}, "imaginary_wavenumber_per_cm": 387, "stiff_vibrations_per_cm": [2224], "bonded_neighbours_Å": {"Si48": "Si56 2.37, Si36 2.41, Si33 2.44, Si49 2.46", "Si49": "I83 2.46, I81 2.47, I80 2.48, Si48 2.46", "I85": "I86 2.99", "I86": "Si54 2.63, I85 2.99"}, "hirshfeld_charges_e": {"Si48": 0.02, "Si49": 0.15, "I85": -0.23, "I86": 0.02}, "gap_eV": {"r²SCAN+rVV10": 1.33, "HSE06-D3(BJ)": 1.67}, "dipole_e_Å": -0.87, "other_bonds_since_the_reactants": "Si54–I86 formed"}, {"state": "intermediate 1", "is": "a minimum", "energy_eV": 0.34, "lengths_Å": {"I85–I86": 3.32, "Si49–I85": 5.97, "Si48–I86": 6.39, "Si49–Si48": 2.48}, "other_bonds_since_the_reactants": "Si45–H77 and Si54–I86 formed, and Si45–Si54 parted"}, {"state": "the path's end", "is": "a minimum", "energy_eV": 0.11, "lengths_Å": {"I85–I86": 5.55, "Si49–I85": 6.08, "Si48–I86": 6.4, "Si49–Si48": 2.46}, "stiff_vibrations_per_cm": [2206], "bonded_neighbours_Å": {"Si48": "Si56 2.35, Si33 2.41, Si36 2.41, Si49 2.46", "Si49": "Si48 2.46, I83 2.46, I80 2.47, I81 2.47", "I85": "none", "I86": "Si54 2.44"}, "hirshfeld_charges_e": {"Si48": 0.02, "Si49": 0.15, "I85": -0.23, "I86": 0.04}, "gap_eV": {"r²SCAN+rVV10": 1.04, "HSE06-D3(BJ)": 1.51}, "dipole_e_Å": -0.4, "other_bonds_since_the_reactants": "Si45–H77 and Si54–I86 formed, and Si45–Si54 parted"}]}, "structures": {"about": "Positions in Å of the reacting groups and the atoms that hold them, with the vacuum along +z. The minima and saddles are r²SCAN+rVV10's. The slab is periodic in its plane, so two bonded atoms may be printed a cell apart.", "the path's start": "Si33 -0.02 5.42 12.58; Si36 2.75 2.81 12.42; Si48 1.31 3.96 13.99; Si49 1.70 4.78 16.27; Si54 -0.56 8.69 14.91; Si56 0.43 1.99 14.96; I80 -0.59 5.04 17.14; I81 2.69 3.08 17.79; I83 2.72 6.93 16.95; I85 0.09 11.61 20.40; I86 -0.02 9.94 18.29", "the saddle": "Si33 0.02 5.41 12.61; Si36 2.74 2.81 12.42; Si48 1.35 3.94 14.03; Si49 1.84 4.61 16.34; Si54 -0.50 8.89 15.06; Si56 0.42 1.96 14.96; I80 -0.47 5.10 17.09; I81 2.55 2.75 17.81; I83 3.11 6.56 17.15; I85 1.95 10.36 19.80; I86 0.30 9.37 17.52", "the path's end": "Si33 0.05 5.38 12.54; Si36 2.78 2.78 12.45; Si48 1.34 3.96 13.98; Si49 1.78 4.70 16.28; Si54 -0.47 9.10 15.11; Si56 0.35 2.03 14.90; I80 -0.49 5.07 17.17; I81 2.74 2.88 17.67; I83 2.97 6.73 16.99; I85 5.17 10.53 16.61; I86 -0.11 9.08 17.53"}, "notes_on_the_results": {"doubts": ["I85–I86 parted between intermediate 1 and the path's end, where no saddle was located, so the saddles given are those of other parts of the step.", "By intermediate 1, Si45–Si54 parted too. The search didn't ask for that, and the energies include it."]}, "run_times": ["r²SCAN+rVV10 relaxation in VASP, with the learned potential PET-MAD choosing the steps (80 atoms): 955 s on 16 vCPUs (AMD EPYC).", "r²SCAN+rVV10 single point in VASP, after a rough start in RPBE, 25 runs (80 to 86 atoms): 220 to 4,011 s each on 32 vCPUs (AMD EPYC, Intel Xeon).", "search for the lowest product with the learned potential PET-MAD and D3(BJ), 3 runs (82 to 86 atoms): 190 to 351 s each on 16 vCPUs (AMD EPYC).", "r²SCAN+rVV10 relaxation in VASP, with the learned potential PET-MAD choosing the steps, 14 runs (80 to 86 atoms): 202 to 847 s each on 32 vCPUs (AMD EPYC, Intel Xeon).", "r²SCAN+rVV10 relaxation of a molecule in VASP, with the learned potential PET-MAD choosing the steps, 4 runs (2 to 5 atoms): 52 to 175 s each on 8 vCPUs (AMD EPYC, Intel Xeon).", "r²SCAN+rVV10 single point of a molecule in VASP, after a rough start in RPBE, 6 runs (2 to 5 atoms): 125 to 793 s each on 8 vCPUs (AMD EPYC, Intel Xeon).", "relaxations with the learned potential PET-MAD and D3(BJ) (84 atoms): 199 s on 8 vCPUs (AMD EPYC).", "search for the step's paths with the learned potential PET-MAD and D3(BJ), 2 runs (86 atoms): 2,348 to 4,455 s each on 16 vCPUs (AMD EPYC).", "starts for a second search with the learned potential PET-MAD and D3(BJ), 2 runs (86 atoms): 317 to 473 s each on 8 vCPUs (AMD EPYC).", "searches for saddles and their ends with a learned potential, and not DFT, 2 runs (86 atoms): 95 to 264 s each on one shared H100.", "first guesses at the step's saddles with the learned potential PET-MAD and D3(BJ) (86 atoms): 281 s on 16 vCPUs (AMD EPYC).", "relaxations with a learned potential, and not DFT (81 atoms): 8 s on one shared H100.", "checks of the proposed structures with the learned potential PET-MAD and D3(BJ) (86 atoms): 36 s on 8 vCPUs (AMD EPYC).", "rev-vdW-DF2 single point of a molecule in VASP, after a rough start in RPBE, 2 runs (2 to 5 atoms): 282 to 988 s each on 8 vCPUs (AMD EPYC).", "RPBE single point of a molecule in VASP, after a rough start in RPBE, 2 runs (2 to 5 atoms): 59 to 427 s each on 8 vCPUs (Intel Xeon).", "HSE06-D3(BJ) single point of a molecule in VASP, after a rough start in RPBE, 2 runs (2 to 5 atoms): 33 to 81 s each on 8 vCPUs (Intel Xeon).", "rev-vdW-DF2 single point in VASP, after a rough start in RPBE, 6 runs (81 to 86 atoms): 247 to 892 s each on 16 vCPUs (AMD EPYC, Intel Xeon).", "RPBE single point in VASP, after a rough start in RPBE, 6 runs (81 to 86 atoms): 136 to 580 s each on 16 vCPUs (AMD EPYC).", "HSE06-D3(BJ) single point in VASP, after a rough start in RPBE, 6 runs (81 to 86 atoms): 804 to 2,170 s each on 32 vCPUs (AMD EPYC, Intel Xeon).", "r²SCAN+rVV10 force constants by finite differences in VASP, 6 runs (81 to 86 atoms): 2,626 to 7,321 s each on 32 vCPUs (AMD EPYC, Intel Xeon).", "r²SCAN+rVV10 force constants by finite differences in VASP, 2 runs (2 to 5 atoms): 332 to 677 s each on 8 vCPUs (AMD EPYC).", "single points on a second search's paths with the learned potential PET-MAD and D3(BJ) (86 atoms): 59 s on 4 vCPUs (AMD EPYC).", "r²SCAN+rVV10 search for saddles and their ends in VASP, with the learned potential PET-MAD choosing the steps (86 atoms): 27,749 s on 32 vCPUs (AMD EPYC).", "search for open lines to the bond with the learned potential PET-MAD and D3(BJ) (86 atoms): 250 s on 16 vCPUs (AMD EPYC)."]}